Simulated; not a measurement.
{"formula": "Sc5Co5Ga", "space_group": "Cmcm", "property": "Bader charges", "method": {"name": "r²SCAN, with Bader's analysis of the density", "program": "our DFT code", "known_error": "In our tests on over 100 crystals, our DFT code's and VASP's mean charges of an element differed by 0.01 e in the median, and by about 0.3 e at most, in perchlorates, where our DFT code's match a calculation with all the electrons."}, "notes": ["Sites are numbered by element in the order of the structure's list, and are given only where an element's atoms differ by 0.05 e or more.", "A Bader charge is not an oxidation state: in a salt it's usually smaller, and in an alloy it also counts how the atoms share the space.", "Our own script averages the atoms' charges, and gives any maximum of the density on a bond between two like atoms of a non-metal or metalloid to those atoms.", "Electrons between the atoms, as in an electride, count as an atom's unless the density has a maximum there.", "The remaining notes are on the crystal's structure and ground state.", "r²SCAN puts the magnetic metals Cr, Fe and Co too low in energy beside many of their compounds, so one that has been made can seem unstable, most of all where that element is among its competing phases.", "r²SCAN can give a metal moments that are too large, or that the real one lacks, and can choose the wrong order."], "caution": "The crystal's structure or ground state is in some doubt; see the notes after the results.", "values": {"mean_charges_e": {"Sc": 1.48, "Co": -1.37, "Ga": -0.55}, "charges_of_unlike_sites_e": {"Co1": -1.53, "Co2": -1.52, "Co3": -1.13}, "mean_basin_volumes_Å3": {"Sc": 11.9, "Co": 20.6, "Ga": 18.5}}, "structure": {"cell": {"a": 4.002, "b": 9.308, "c": 19.441}, "sites": [["Sc", "4c", 0, 0.3036, 0.25], ["Sc", "8f", 0, 0.0064, 0.156], ["Sc", "8f", 0, 0.2985, 0.0645], ["Co", "4c", 0, 0.599, 0.25], ["Co", "8f", 0, 0.2859, 0.6534], ["Co", "8f", 0, 0.4133, 0.5585], ["Ga", "4a", 0, 0, 0]], "relaxed_in": "r²SCAN", "starting_structure": "a guess, made by putting other elements into another crystal's structure, and relaxing or resizing it with learned potentials"}, "ground_state": {"method": "r²SCAN", "program": "our DFT code", "energy_above_hull_meV_per_atom": 127, "magnetic_order": "antiferromagnetic"}, "notes_on_the_results": {"notes": ["The remaining notes are on the crystal's structure and ground state.", "In its magnetic order, a distortion shifts atoms by up to 0.01 Å, which is averaged out in the structure that is given."]}, "run_times": {"this_property": ["Our DFT code, r²SCAN single point with Bader charges (44 atoms, 160 k-points, spin-polarised): 17 min on 16 vCPUs (Intel Xeon)."]}}